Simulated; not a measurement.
{"formula": "Mn3PSe8", "space_group": "R-3m", "property": "band gap and magnetic moments under pressure", "method": {"name": "r²SCAN+rVV10, from cells of slightly less and more volume with the shape and atoms relaxed, at 0 K", "program": "dft", "known_error": "In our tests of r²SCAN on nine mostly stiff crystals without moments, the gap's dE/d ln V was on average 1.0 eV from the measured one and its dE/dP 7 meV per GPa, though a soft crystal's error per GPa can be many times that, and those tests say nothing of a magnet's slopes."}, "notes": ["Its molecules, chains or layers are only weakly bound to one another, so the modulus, and any slope per GPa, is rough.", "The remaining notes are on the crystal's structure and ground state.", "r²SCAN+rVV10 can choose the wrong magnetic order, or give one to a crystal that really has none."], "caution": "Some of these results are doubtful; see the notes after them.", "structure": {"cell": {"a": 7.059, "c": 17.889}, "sites": [["Mn", "9d", 0.5, 0, 0.5], ["P", "3b", 0, 0, 0.5], ["Se", "6c", 0, 0, 0.2451], ["Se", "18h", 0.1665, 0.8335, 0.0894]], "relaxed_in": "r²SCAN+rVV10", "starting_structure": "a guess, made by putting other elements into another crystal's structure, and relaxing or resizing it with learned potentials"}, "values": {"gap_slope_with_pressure_meV_per_GPa": null, "gap_slope_with_log_volume_eV": null, "least_direct_gap_slope_with_log_volume_eV": null, "log_moment_slope_with_log_volume": 0.36, "hydrostatic_bulk_modulus_GPa": 28.8}, "ground_state": {"method": "r²SCAN+rVV10", "program": "dft", "energy_above_hull_meV_per_atom": 34, "band_gap_eV": 0.09, "magnetic_order": "antiferromagnetic"}, "notes_on_the_results": {"notes": ["With 1% less and more volume (steps of 0.01 in ln V), and the shape and atoms relaxed, in the same magnetic order, the pressure changes by +0.31 and −0.27 GPa, which is a bulk modulus of 28.8 GPa. Each 1% of volume changes a by 0.11% and c by 0.77%.", "The r²SCAN+rVV10 gap changes by −26 meV when squeezed and by 0 meV when stretched. Those make no single slope. The squeezed side alone gives a dE/d ln V of 2.61 eV and the stretched side 0.04, and neither counts as a result.", "The least direct gap changes by −51 meV when squeezed and by +17 meV when stretched. Those make no single slope. The squeezed side alone gives a dE/d ln V of 5.06 eV and the stretched side 1.74, and neither counts as a result.", "The integral of the spin density's size, which is 0.97 μB per atom, changes by −0.37% when squeezed and by +0.35% when stretched, so d ln m/d ln V is 0.36.", "The remaining notes are on the crystal's structure and ground state.", "Calculated moments can open a gap as narrow as this crystal's in one that is really a metal, as r²SCAN's do in TaSe₂, though a real gap may also be wider."]}, "run_times": {"this_property": ["r²SCAN+rVV10 relaxation in a fixed cell, 5 runs (24 atoms, 196 k-points, spin-polarised): from 31 s (1 step) to 73 s (4 steps) on 16 vCPUs (AMD EPYC), summing to 3.8 min.", "r²SCAN+rVV10 single point with band energies, 3 runs (24 atoms, 196 k-points, spin-polarised): from 52 s (bands at 69 k-points) to 73 s (bands at 70 k-points) on 16 vCPUs (AMD EPYC), summing to 3.1 min.", "Together these used 1.8 vCPU-hours."]}}